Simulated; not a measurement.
{"formula": "MgNiI4", "space_group": "P2/m", "property": "band gap", "method": {"name": "HSE06, without phonons or spin–orbit coupling, but for the values that name the coupling", "program": "dft", "known_error": "In our tests on 44 magnetic insulators of 3d metals, HSE06 missed the measured gap, mostly an edge of absorption, by 0.7 eV on average, and was usually too wide."}, "notes": ["Whether the gap is direct is judged in the zone of the magnetic cell, which is twice as large as the crystal's primitive cell and folds its bands.", "Excitations within a partly filled d shell can absorb light far below this gap.", "That is with the moments along c, and is only an estimate, since a magnet's band edges may be other states in the two methods.", "The remaining notes are on the crystal's structure and ground state.", "r²SCAN+U+rVV10 can choose the wrong magnetic order, or give one to a crystal that really has none."], "values": {"band_gap_eV": 2.61, "gap_type": "indirect", "least_direct_gap_eV": 2.71, "band_gap_with_spin_orbit_eV": 2.43, "sizes_of_the_largest_moments_within_atomic_spheres_μB": {"Ni": 1.57}}, "structure": {"cell": {"a": 7.035, "b": 4.042, "c": 6.772, "beta": 89.88}, "sites": [["Mg", "1a", 0, 0, 0], ["Ni", "1e", 0.5, 0.5, 0], ["I", "2m", 0.344, 0, 0.768], ["I", "2n", 0.1768, 0.5, 0.2437]], "relaxed_in": "r²SCAN+U+rVV10 (U = 2.4 eV on Ni)", "starting_structure": "a calculated one from the Alexandria database"}, "ground_state": {"method": "r²SCAN+U+rVV10", "program": "dft", "energy_above_hull_meV_per_atom": 15, "band_gap_eV": 1.87, "band_gap_with_spin_orbit_eV": 1.69, "magnetic_order": "antiferromagnetic"}, "notes_on_the_results": {"notes": ["The gap with spin–orbit coupling is HSE06's, less the 0.18 eV that the coupling takes from the gap in r²SCAN+U+rVV10 on this structure."]}, "run_times": {"this_property": ["HSE06 single point with band energies (12 atoms, 30 k-points, bands at 9 k-points, spin-polarised): 70 s on 16 vCPUs (Intel Xeon)."]}}